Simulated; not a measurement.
{"material": "amorphous Ge₄₀Si₂₇Se₃₃", "family": "infrared chalcogenide glasses", "design": {"base": "Se", "second": "Si", "second_percent": 27, "third": "Ge", "third_percent": 40, "fourth": null, "fourth_percent": 0}, "nominal_atomic_percent": {"Ge": 40.0, "Se": 33.0, "Si": 27.0}, "method": "One cell of this glass, which learned potentials quenched from the melt and DFT then relaxed. One cell's values scatter about the glass's. The melts were cooled under a load, which was chosen to bring six trial glasses near their measured densities. So fast a quench leaves more disorder than a real glass has, and the composition may really crystallise or unmix. VASP then calculated the cells in r²SCAN+rVV10 at one k-point, without spin. A cell counts as relaxed if no force is over 0.15 eV/Å. A learned potential proposes how the ions follow a strain or a field, and directions in which it slides are pinned. That can leave one cell's modulus a fifth too high. The moduli are Voigt's averages, an upper bound. Neighbours are counted within 0.4 Å of the sum of their covalent radii but not across four-membered rings, and their means are over the atoms. The mean bond length averages each kind of bond's median. The formation energy is from the elements' crystals and molecules, whose runs had their own cutoff and k-meshes, with no correction. The electrons' responses are plain r²SCAN's. The spectrum is of independent electrons on a finer mesh, with the empty bands raised by HSE06's shift. Tauc's line is fitted where α is 100,000 to 400,000 per cm. The index is at 1550 nm, from that spectrum alone. The index leaves out the defects' absorption, below the Tauc gap or under 0.25 eV in r²SCAN. A nearly gapless cell's index can be a fifth from the others'.", "check_against_measurements": {"summary": "Against measurements on chalcogenide films and glasses, this method's mean error, and its root-mean-square error in a change, were: density 3% low and 4% (32 cases, and 1 with no value); Young's modulus 14% low and 20% (32 cases); index 7% high and 11% (18 cases); dielectric constant κ 4% high and 24% (8 cases, and 2 with no value); Tauc gap 22% low and 29% (27 cases). Over amorphous materials of all sorts, they were 1% high and 2% for 50 bond lengths, and 1% high and 13% for 53 coordination numbers. Between like materials the Tauc gap did no better than predicting no change. There were too few cases to judge dielectric constant κ. No formation energy or thermal conductivity was compared.", "properties": {"density": {"bar": "met", "least_change_taken_as_resolved": "10%"}, "Young's modulus": {"bar": "missed, with an error in a change of 20%, against a bar of 13% and 44% for predicting no change", "least_change_taken_as_resolved": "22%"}, "refractive index": {"bar": "missed, with an error in a change of 11%, against a bar of 3.5% and 22% for predicting no change", "least_change_taken_as_resolved": "13%"}, "mean bond length": {"bar": "missed, with an error in a change of 2.7% among films, against a bar of 2% and 22% for predicting no change", "least_change_taken_as_resolved": "4%"}, "mean coordination number": {"bar": "missed, with an error in a change of 13% (15% among films), against a bar of 10% and 69% for predicting no change", "least_change_taken_as_resolved": "17%"}}, "failed": {"Tauc gap, between like materials": "an error in a change of 29%, against a bar of 9% and 24% for predicting no change"}}, "atoms_in_the_cell": {"Ge": 40, "Se": 33, "Si": 27}, "density_g_per_cm3": 4.195, "youngs_modulus_gpa": 51.078, "mean_coordination": 3.36, "mean_bond_length_angstrom": 2.419, "formation_energy_ev_per_atom": -0.037, "bulk_modulus_gpa": 35.589, "shear_modulus_gpa": 20.256, "failures": [], "structure_from_the_learned_potential": {"cubic_cell_side_angstrom": 13.578, "positions_angstrom": {"Ge": [[6.034, 13.219, 5.642], [1.187, 13.503, 3.914], [4.958, 11.321, 10.917], [3.359, 10.074, 0.234], [10.402, 6.166, 10.513], [11.04, 5.207, 8.255], [12.124, 5.437, 0.295], [5.181, 4.165, 2.653], [5.479, 13.341, 9.652], [0.721, 11.099, 10.117], [7.743, 0.426, 9.058], [0.61, 6.794, 13.5], [6.34, 2.03, 5.163], [3.091, 10.172, 9.772], [10.867, 8.571, 11.119], [9.924, 0.361, 10.394], [13.029, 8.291, 3.405], [11.329, 11.481, 13.388], [2.856, 11.297, 4.272], [13.104, 8.605, 7.797], [13.474, 8.786, 1.092], [11.26, 1.983, 12.045], [10.651, 7.217, 3.63], [13.526, 13.004, 8.509], [6.929, 9.882, 10.435], [4.288, 1.555, 10.926], [2.865, 6.251, 0.712], [6.669, 9.418, 4.944], [13.115, 8.923, 10.202], [2.838, 0.493, 12.615], [3.695, 9.64, 2.571], [7.506, 4.696, 13.241], [3.076, 7.876, 10.71], [11.329, 8.962, 13.526], [0.513, 4.678, 10.754], [6.481, 7.474, 10.832], [11.747, 4.474, 11.667], [3.111, 1.804, 1.062], [9.353, 10.365, 10.19], [0.028, 4.983, 8.327]], "Se": [[9.645, 9.567, 3.647], [4.688, 6.5, 9.63], [4.803, 5.678, 6.213], [0.784, 3.231, 6.812], [2.55, 0.329, 7.153], [8.78, 1.814, 5.705], [10.16, 3.556, 2.905], [1.37, 7.048, 4.184], [13.402, 1.323, 10.39], [0.307, 3.719, 3.143], [6.988, 7.286, 3.679], [0.553, 10.459, 6.624], [6.171, 7.641, 13.211], [7.059, 2.734, 8.797], [6.627, 10.084, 8.057], [6.141, 13.153, 0.204], [3.502, 2.994, 3.995], [9.105, 5.336, 6.744], [4.07, 9.388, 5.767], [8.712, 2.416, 13.121], [10.274, 6.99, 1.052], [9.271, 13.454, 2.231], [5.316, 3.746, 12.361], [10.819, 8.341, 7.021], [3.343, 3.297, 9.588], [11.618, 0.138, 5.503], [10.808, 2.769, 8.559], [8.046, 5.547, 10.789], [1.763, 12.468, 1.746], [1.082, 6.874, 7.358], [11.083, 12.209, 8.789], [9.355, 12.066, 12.04], [6.036, 10.523, 2.729]], "Si": [[3.93, 4.05, 0.615], [11.504, 13.093, 1.678], [8.786, 2.079, 1.822], [3.924, 7.933, 12.937], [13.533, 11.751, 12.302], [4.262, 12.13, 12.99], [1.095, 10.683, 0.427], [10.261, 12.207, 6.561], [8.857, 3.245, 7.536], [12.73, 1.335, 0.672], [0.819, 7.077, 11.082], [4.526, 3.433, 5.985], [8.179, 13.328, 6.746], [3.232, 7.263, 2.885], [12.599, 12.531, 3.777], [12.146, 3.481, 1.694], [4.576, 12.868, 7.486], [4.967, 12.416, 3.636], [10.772, 10.103, 5.555], [12.877, 10.349, 4.667], [5.06, 6.176, 3.953], [4.375, 10.532, 7.719], [0.457, 0.431, 12.394], [0.978, 1.698, 2.236], [6.61, 2.255, 2.776], [2.881, 2.585, 7.495], [5.102, 0.621, 1.991]]}}, "structure_relaxed_by_dft": {"cubic_cell_side_angstrom": 13.539, "positions_angstrom": {"Ge": [[6.074, 13.074, 5.612], [1.345, 0.041, 3.972], [4.945, 11.229, 10.897], [3.333, 10.025, 0.233], [10.371, 6.16, 10.468], [11.005, 5.264, 8.176], [12.045, 5.459, 0.292], [5.235, 4.15, 2.594], [5.491, 13.248, 9.619], [0.664, 11.039, 10.101], [7.745, 0.409, 9.01], [0.601, 6.769, 13.471], [6.285, 1.941, 5.158], [3.047, 10.118, 9.762], [10.776, 8.54, 11.109], [9.914, 0.343, 10.376], [13.043, 8.279, 3.449], [11.284, 11.434, 13.395], [2.857, 11.131, 4.336], [13.035, 8.58, 7.783], [13.437, 8.753, 1.119], [11.124, 1.983, 12.069], [10.623, 7.239, 3.679], [0.026, 12.983, 8.509], [6.923, 9.801, 10.475], [4.278, 1.506, 10.878], [2.855, 6.192, 0.726], [6.832, 9.407, 4.873], [13.041, 8.857, 10.195], [2.822, 0.492, 12.611], [3.745, 9.59, 2.575], [7.461, 4.668, 13.156], [3.043, 7.815, 10.676], [11.304, 8.918, 13.495], [0.434, 4.577, 10.724], [6.426, 7.406, 10.806], [11.6, 4.463, 11.658], [3.051, 1.819, 1.095], [9.324, 10.338, 10.112], [0.028, 4.974, 8.305]], "Se": [[9.675, 9.64, 3.564], [4.646, 6.473, 9.537], [5.08, 5.645, 6.167], [0.789, 3.198, 6.779], [2.613, 0.321, 7.034], [8.718, 1.887, 5.677], [9.938, 3.683, 2.78], [1.465, 7.04, 4.193], [13.328, 1.304, 10.378], [0.122, 3.755, 3.217], [7.155, 7.248, 3.603], [0.543, 10.46, 6.663], [6.149, 7.564, 13.21], [6.967, 2.707, 8.775], [6.645, 10.052, 8.06], [6.091, 13.125, 0.189], [3.404, 3.238, 3.976], [8.948, 5.398, 6.794], [4.178, 9.291, 5.734], [8.586, 2.31, 13.047], [10.195, 7.024, 1.075], [9.29, 13.404, 2.321], [5.261, 3.732, 12.219], [10.743, 8.365, 6.959], [3.111, 3.163, 9.623], [11.643, 0.227, 5.45], [10.748, 2.827, 8.517], [8.007, 5.495, 10.693], [1.668, 12.479, 1.72], [1.083, 6.849, 7.32], [11.131, 12.26, 8.761], [9.33, 12.019, 12.021], [6.102, 10.464, 2.664]], "Si": [[3.953, 4.028, 0.572], [11.514, 13.065, 1.697], [8.708, 2.024, 1.808], [3.895, 7.875, 12.893], [13.473, 11.705, 12.293], [4.219, 12.073, 12.952], [1.086, 10.658, 0.454], [10.315, 12.256, 6.527], [8.774, 3.288, 7.548], [12.655, 1.38, 0.682], [0.788, 7.0, 11.048], [4.545, 3.445, 5.93], [8.215, 13.314, 6.694], [3.325, 7.216, 2.873], [12.717, 12.579, 3.762], [12.002, 3.519, 1.703], [4.589, 12.769, 7.449], [4.928, 12.299, 3.61], [10.775, 10.159, 5.506], [12.907, 10.389, 4.662], [5.215, 6.154, 3.894], [4.376, 10.433, 7.706], [0.426, 0.432, 12.388], [0.896, 1.752, 2.274], [6.558, 2.175, 2.781], [2.898, 2.569, 7.446], [5.026, 0.574, 1.999]]}}, "run_times": ["melt and quench on a learned NEP in LAMMPS, and an anneal on PET-MAD-S 1.6, 6 runs (100 atoms): 963 to 1,608 s each on 4 vCPUs (AMD EPYC).", "r²SCAN+rVV10 relaxation in VASP, 6 runs (100 atoms): 253 to 1,063 s each on 16 vCPUs (AMD EPYC, Intel Xeon).", "r²SCAN response to a field in VASP, 4 runs (100 atoms): 1,010 to 2,305 s each on 16 vCPUs (AMD EPYC, Intel Xeon).", "r²SCAN+rVV10 force constants in VASP, 4 runs (100 atoms): 399 to 435 s each on 16 vCPUs (AMD EPYC).", "r²SCAN+rVV10 elastic constants in VASP, 6 runs (100 atoms): 454 to 1,036 s each on 16 vCPUs (AMD EPYC, Intel Xeon).", "HSE06 levels in VASP, 4 runs (100 atoms): 91 to 171 s each on 16 vCPUs (AMD EPYC, Intel Xeon).", "r²SCAN optical spectrum in VASP, 4 runs (100 atoms): 275 to 347 s each on 16 vCPUs (AMD EPYC, Intel Xeon)."]}